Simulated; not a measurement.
{"formula": "MgZrZnGa", "space_group": "Pmmm", "property": "optical response and colour of a metal", "method": {"name": "r²SCAN", "program": "dft", "known_error": "In our tests on 21 metals, its reflectance near 633 nm missed the measured one by 4 percentage points in the median, but by 19 to 28 in copper, TiN and AuAl₂, and in an earlier test by 38 in VN."}, "notes": ["The spectrum is that of independent particles, without local fields or spin–orbit coupling. The free electrons' damping isn't calculated, but taken as 0.1 eV. The transitions between bands are smeared by 0.1 eV, and their lifetimes, which would smooth peaks and dips, are left out.", "A reflectance is a flat surface's at normal incidence, and the colour is that of its mirror reflection in daylight. They and ε are means over polarisations. The film is free-standing and has that mean ε, and the sunlight is AM1.5G. The sphere is far smaller than the wavelength, and a value for a range is a mean over photon energy.", "The lowest plasmon is taken as the first energy at which ε₁ rises through zero with an ε₂ under 2, or under 5 if that zero is sharp. The strongest peak of energy loss can lie far higher. Over 8 eV ε₁ often grazes zero, so the plasmon can be many eV wide, and another zero could have counted. Its energy hasn't been tested against measurement."], "structure": {"cell": {"a": 3.939, "b": 4.164, "c": 4.326}, "sites": [["Mg", "1a", 0, 0, 0], ["Zr", "1g", 0, 0.5, 0.5], ["Zn", "1f", 0.5, 0.5, 0], ["Ga", "1d", 0.5, 0, 0.5]], "relaxed_in": "r²SCAN", "starting_structure": "a calculated one from the Alexandria database"}, "values": {"unscreened_plasma_energy_of_free_electrons_eV": 4.72, "least_unscreened_plasma_energy_over_polarisations_eV": 4.16, "polarisation_of_plasmon_and_onset": "along a", "lowest_plasmon_eV": 14.79, "interband_onset_eV": null, "reflectance_percent": {"450 nm": 48, "550 nm": 50, "633 nm": 49, "650 nm": 50}, "permittivity_at_633_nm": {"ε1": 5.3, "ε2": 16}, "interband_ε2": {"0.5 eV": 26, "0.75 eV": 25, "1 eV": 19, "1.25 eV": 18, "1.5 eV": 16, "2 eV": 15, "3 eV": 17, "5 eV": 9.6}, "colour_CIELAB": {"L*": 76, "a*": -2, "b*": 1, "C*": 2}, "sunlight_absorbed_by_an_opaque_piece_percent": 47, "daylight_through_a_10_nm_film_percent": 26, "width_of_hyperbolic_range_eV": 0.0, "absorption_of_a_small_sphere_in_water_um2_per_um3": {"400 to 700 nm": 14, "700 to 1350 nm": 6.5}, "mean_interband_ε2_from_800_to_2500_nm": 21}, "ground_state": {"method": "r²SCAN", "program": "dft", "energy_above_hull_meV_per_atom": 24, "magnetic_order": "none"}, "notes_on_the_results": {"notes": ["The free electrons' plasma energy is 4.72 eV (5.2 along a, 4.7 along b and 4.2 along c). The plasmon is given for light polarised along a, where the crystal conducts best. That polarisation's ε₁ first rises through zero at 2.74 eV, but with an ε₂ of 10 that is too damped to count as a plasmon. The lowest zero that is sharp, or has little loss, is the plasmon at 14.79 eV.", "Up to 8 eV, the mean ε₂ of the transitions between bands has a local peak of 19 at 2.4 eV. For light polarised along a, the ε₂ of the transitions between bands is already over 1 at 0.3 eV, the lowest energy that is looked at, so no onset is given. A clear window, in which it stays under 1 just above the plasmon, is looked for only where the plasmon lies under 5 eV.", "At 633 nm, by axis, ε is −5.7 + 16i along a, 8.4 + 18i along b and 13 + 14i along c. Depending on the polarisation, it reflects 58% along a, 47% along b and 43% along c, a contrast of 15 points.", "The absorption of a small sphere of it in water has no strong, clear peak between 0.5 and 5 eV, but rises to 51 μm² per μm³ by 5 eV. The sphere's plasmon needs ε₁ near −3.5 and a small ε₂.", "From 3.09 eV to 5.52 eV, ε₁ is negative for one polarisation and positive for another, and that is the widest of several such stretches. But to count as hyperbolic it has to be larger in size than ε₂ in both, and no such range is 0.05 eV wide. Within that stretch it comes nearest at 5.16 eV, where ε is 3.1 + 9.7i along a, −3.1 + 10i along b and −4.4 + 8.6i along c."]}, "run_times": {"this_property": ["r²SCAN single point with independent-particle optics (4 atoms, 784 k-points, 27 empty bands, k·p interpolation between the k-points): 5.8 min on 4 vCPUs (AMD EPYC)."]}}